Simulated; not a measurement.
{"formula": "IrPd2Zn5", "space_group": "I4/mmm", "property": "optical response and colour of a metal", "method": {"name": "r²SCAN", "program": "dft", "known_error": "In our tests on 21 metals, its reflectance near 633 nm missed the measured one by 4 percentage points in the median, but by 19 to 28 in copper, TiN and AuAl₂, and in an earlier test by 38 in VN."}, "notes": ["The spectrum is that of independent particles, without local fields or spin–orbit coupling. The free electrons' damping isn't calculated, but taken as 0.1 eV. The transitions between bands are smeared by 0.1 eV, and their lifetimes, which would smooth peaks and dips, are left out.", "A reflectance is a flat surface's at normal incidence, and the colour is that of its mirror reflection in daylight. They and ε are means over polarisations. The film is free-standing and has that mean ε, and the sunlight is AM1.5G. The sphere is far smaller than the wavelength, and a value for a range is a mean over photon energy.", "The lowest plasmon is taken as the first energy at which ε₁ rises through zero with an ε₂ under 2, or under 5 if that zero is sharp. The strongest peak of energy loss can lie far higher. Over 8 eV ε₁ often grazes zero, so the plasmon can be many eV wide, and another zero could have counted. Its energy hasn't been tested against measurement."], "values": {"unscreened_plasma_energy_of_free_electrons_eV": 5.47, "least_unscreened_plasma_energy_over_polarisations_eV": 5.19, "polarisation_of_plasmon_and_onset": "none, as they are those of the mean ε", "lowest_plasmon_eV": 14.33, "interband_onset_eV": null, "reflectance_percent": {"450 nm": 45, "550 nm": 58, "633 nm": 64, "650 nm": 66}, "permittivity_at_633_nm": {"ε1": -9.9, "ε2": 15}, "interband_ε2": {"0.5 eV": 72, "0.75 eV": 60, "1 eV": 32, "1.25 eV": 25, "1.5 eV": 28, "2 eV": 14, "3 eV": 8.5, "5 eV": 8.0}, "plasmonic_quality_−ε1/ε2_at_633_nm": 0.67, "colour_CIELAB": {"L*": 81, "a*": 0, "b*": 12, "C*": 12}, "sunlight_absorbed_by_an_opaque_piece_percent": 35, "daylight_through_a_10_nm_film_percent": 32, "width_of_hyperbolic_range_eV": 0.0, "absorption_of_a_small_sphere_in_water_um2_per_um3": {"400 to 700 nm": 23, "700 to 1350 nm": 4.7}, "mean_interband_ε2_from_800_to_2500_nm": 42}, "structure": {"cell": {"a": 3.897, "c": 14.551}, "sites": [["Ir", "2a", 0, 0, 0], ["Pd", "4e", 0, 0, 0.2464], ["Zn", "2b", 0, 0, 0.5], ["Zn", "8g", 0, 0.5, 0.1268]], "relaxed_in": "r²SCAN", "starting_structure": "a calculated one from the Alexandria database"}, "ground_state": {"method": "r²SCAN", "program": "dft", "energy_above_hull_meV_per_atom": 42, "magnetic_order": "none"}, "notes_on_the_results": {"notes": ["The free electrons' plasma energy is 5.47 eV (5.6 across c and 5.2 along c). The mean ε₁ first rises through zero at 3.07 eV, but with an ε₂ of 8.6 that is too damped to count as a plasmon. The lowest zero that is sharp, or has little loss, is the plasmon at 14.33 eV.", "Up to 8 eV, the mean ε₂ of the transitions between bands has local peaks of 77 at 0.6 eV and 11 at 4.0 eV. It is already over 1 at 0.3 eV, the lowest energy that is looked at, so no onset is given. A clear window, in which it stays under 1 just above the plasmon, is looked for only where the plasmon lies under 5 eV.", "At 633 nm, by axis, ε is −7.2 + 13i across c and −15 + 18i along c. Depending on the polarisation, it reflects 60% across c and 72% along c, a contrast of 11 points by the unrounded values.", "The absorption of a small sphere of it in water has no strong, clear peak between 0.5 and 5 eV, but rises to 64 μm² per μm³ by 5 eV. The sphere's plasmon needs ε₁ near −3.5 and a small ε₂.", "From 2.89 eV to 4.50 eV, ε₁ is negative for one polarisation and positive for another. But to count as hyperbolic it has to be larger in size than ε₂ in both, and no such range is 0.05 eV wide. Within that stretch it comes nearest at 3.52 eV, where ε is 3.7 + 8.7i across c and −2.7 + 10i along c."]}, "run_times": {"this_property": ["r²SCAN single point with independent-particle optics (8 atoms, 512 k-points, 109 bands, k·p interpolation between the k-points): 72 s on 4 vCPUs (AMD EPYC)."]}}